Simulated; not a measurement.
{"material": "TiB on β-Ga₂O₃(010)", "family": "contacts to zinc oxide and gallium oxide", "design": {"semiconductor": "beta-Ga2O3", "face": "(010)", "contact": "TiB"}, "name": "TiB on β-Ga₂O₃(010)", "semiconductor": "beta-Ga2O3", "semiconductor_face": "(010)", "contact": "TiB", "contact_structure": "relaxed from COD 9008946", "contact_space_group": "Pnma", "spin": "none, so any magnetic order is left out", "terminating_element": null, "segregated_element": null, "method": "Periodic cells of alternating semiconductor and contact, each with two interfaces and its own orientation of the contact, which takes the strain. The learned potential PET-MAD chose each cell's endings and arrangement. The DFT code then relaxed all but the semiconductor's middle in r²SCAN (PAW, 480 eV). A barrier joins r²SCAN's Fermi level to the bulk's HSE06 band edges through the electrostatic potential in that middle. It and the interface energy are means of the cell's two interfaces. The interface energy is against the bulk semiconductor and the strained contact, whose strain energy is the learned potential's, at the chemical potentials given, and against the pure element for any added atoms. A relaxation has settled once its forces are under 0.12 eV/Å and the next step promises under 0.03 eV, or once they are under 0.35 eV/Å and two steps have gained under 0.03 eV.", "check_against_measurements": {"summary": "This method failed its comparison with measurements on such contacts. Against published electron barriers of 28 contacts on ZnO and β-Ga₂O₃, it was 0.57 eV off (root mean square), and 0.28 eV too low on average. The difference between two contacts was 0.75 eV off, which is worse than the 0.25 eV of predicting none, as it makes barriers vary with the metal far more than measured ones do. Compounds and interface energies are unchecked. That comparison came before the search was made to favour stoichiometric faces, and a rerun of most of its cases was still worse than predicting none. The calculated gaps of ZnO and β-Ga₂O₃ are only 2.50 and 4.19 eV, against a measured 3.35 (as quoted in Allen's thesis, University of Canterbury, 2008) and 4.88 (as quoted by Mock et al., Physical Review B 96, 245205, 2017), so hole barriers are probably too low. So these values are this method's, and aren't known to be a real contact's.", "properties": {}}, "notes": ["a negative interface energy may mean that the two crystals gain by reacting, or may come from a free chemical potential's being put in the middle of its range. The barrier is that of the arrangements found, and another search could give a different one", "every interface is clean and at 0 K; the search lets the outer 3 to 4 Å of each crystal mix, which for a reactive metal can take up most or all of the contact, as that may be only 11 Å thick", "the search is short and can miss the lowest arrangement, and the barriers have no image lowering or band bending", "the k-mesh is shifted to leave out the zone's centre, so states at a band's very edge aren't sampled; a negative barrier means that the Fermi level lies in the band, and its size is rough"], "caution": "Some of these results are doubtful; see the notes after them.", "electron_barrier_eV": 0.03, "hole_barrier_eV": 4.15, "hse06_band_gap_eV": 4.19, "interface_energy_J_per_m2": -0.65, "values_are": "means over the cells", "cells_without_a_result": 0, "barrier_standard_error_eV": 0.19, "barrier_standard_error_is": "from the 0.27 eV by which such a contact's cells usually scatter", "chemical_potentials_against_the_elements_eV": {"Ga": -2.61, "O": -1.74, "Ti": -0.9, "B": -0.9}, "cells": [{"contact_face": "(100)", "contact_strains_percent": [6.0, -6.1], "area_angstrom2": 69.1, "formula": "B40Ga60O97Ti50", "electron_barrier_eV": 0.04, "hole_barrier_eV": 4.15, "interface_energy_J_per_m2": -0.94, "rough_electron_barriers_at_the_semiconductors_upper_and_lower_faces_from_the_field_in_its_middle_eV": [-0.13, 0.21], "k_mesh": [6, 2, 1], "largest_force_eV_per_angstrom": 0.045, "relaxation_settled": true, "thickest_mixed_layer_angstrom": 0.0, "contact_atoms": 90, "contact_atoms_over_3.6_angstrom_from_the_semiconductors": 50, "structure_from_the_learned_potential": {"lattice_angstrom": [[5.808, 0.0, 0.0], [2.884, 11.902, 0.0], [-0.734, 4.968, 38.001]], "species": ["Ti", "Ti", "Ti", "Ti", "Ti", "B", "B", "B", "B", "B", "B", "B", "B", "B", "B", "Ti", "Ti", "Ti", "Ti", "Ti", "Ti", "Ti", "Ti", "Ti", "O", "Ti", "O", "O", "O", "O", "O", "O", "O", "Ga", "O", "O", "Ga", "Ga", "O", "Ga", "O", "Ga", "O", "Ga", "O", "O", "O", "O", "Ga", "Ga", "Ga", "Ga", "Ga", "Ga", "O", "O", "O", "O", "O", "O", "Ga", "Ga", "Ga", "Ga", "O", "O", "O", "O", "O", "O", "Ga", "Ga", "Ga", "Ga", "O", "O", "O", "O", "O", "O", "Ga", "Ga", "Ga", "Ga", "O", "O", "O", "O", "O", "O", "Ga", "Ga", "Ga", "Ga", "O", "O", "O", "O", "O", "O", "Ga", "Ga", "Ga", "Ga", "O", "O", "O", "O", "O", "O", "Ga", "Ga", "Ga", "Ga", "O", "O", "O", "O", "O", "O", "Ga", "Ga", "Ga", "Ga", "O", "O", "O", "O", "O", "O", "Ga", "Ga", "Ga", "Ga", "O", "O", "O", "O", "O", "O", "Ga", "Ga", "O", "O", "Ga", "O", "O", "Ga", "O", "O", "Ga", "Ga", "O", "O", "O", "O", "Ga", "Ga", "O", "O", "Ga", "Ga", "O", "O", "O", "O", "O", "Ga", "Ga", "O", "O", "Ga", "O", "O", "Ga", "Ga", "Ga", "O", "O", "O", "O", "O", "Ti", "Ti", "Ti", "Ti", "Ti", "Ti", "Ti", "Ti", "Ti", "Ti", "B", "B", "B", "B", "B", "B", "B", "B", "B", "B", "Ti", "Ti", "Ti", "Ti", "Ti", "Ti", "Ti", "Ti", "Ti", "Ti", "B", "B", "B", "B", "B", "B", "B", "B", "B", "B", "Ti", "Ti", "Ti", "Ti", "Ti", "Ti", "Ti", "Ti", "Ti", "Ti", "B", "B", "B", "B", "B", "B", "B", "B", "B", "B", "Ti", "Ti", "Ti", "Ti", "Ti"], "cartesian_positions_angstrom": [[3.849, 8.744, -14.085], [7.952, 11.152, -14.069], [1.574, 4.033, -14.001], [5.647, 6.384, -13.994], [3.363, 1.633, -14.01], [1.452, 0.512, -13.236], [6.069, 9.978, -13.161], [5.452, 2.854, -13.068], [3.729, 5.261, -13.022], [1.982, 7.615, -13.028], [5.886, 11.631, -12.834], [5.394, 4.548, -12.712], [1.297, 2.156, -12.719], [3.613, 6.944, -12.678], [7.672, 9.309, -12.686], [4.012, 10.512, -12.14], [5.71, 8.112, -11.939], [3.375, 3.426, -11.91], [5.309, 0.866, -11.912], [1.719, 5.744, -11.721], [2.375, 0.977, -11.079], [6.115, 3.301, -10.88], [2.897, 8.232, -10.876], [4.646, 5.837, -10.854], [4.595, 9.316, -10.762], [6.67, 10.281, -10.744], [3.763, 11.798, -10.568], [1.967, 4.165, -10.516], [4.159, 0.287, -10.418], [4.358, 3.916, -10.259], [3.029, 6.557, -9.679], [2.528, 9.751, -9.243], [5.84, 5.782, -9.206], [5.992, 7.711, -9.159], [5.967, 2.215, -9.053], [2.777, 1.959, -9.054], [4.122, 10.65, -9.063], [2.97, 3.854, -8.939], [5.893, 10.12, -8.931], [4.477, 1.213, -8.859], [4.628, 7.9, -7.73], [2.999, 7.074, -7.774], [4.235, 11.824, -7.62], [5.807, 4.86, -7.632], [7.165, 7.96, -7.639], [1.614, 3.932, -7.572], [4.168, 4.045, -7.528], [4.378, 0.061, -7.487], [1.38, 1.846, -7.572], [7.252, 10.015, -7.553], [4.316, 10.809, -6.061], [4.357, 1.138, -5.993], [2.953, 4.139, -6.009], [5.713, 7.808, -6.06], [2.724, 9.887, -6.11], [5.96, 2.024, -6.083], [5.906, 9.816, -6.083], [2.755, 2.076, -6.098], [2.893, 6.074, -6.182], [5.867, 5.886, -6.104], [5.802, 4.873, -4.557], [2.89, 7.029, -4.557], [7.328, 10.013, -4.557], [1.364, 1.888, -4.557], [4.192, 3.996, -4.557], [4.5, 7.906, -4.557], [1.58, 3.888, -4.557], [7.111, 8.013, -4.557], [4.309, 0.045, -4.557], [4.382, 11.857, -4.557], [4.339, 10.824, -3.038], [4.352, 1.078, -3.038], [2.982, 4.062, -3.038], [5.709, 7.839, -3.038], [2.729, 9.947, -3.038], [5.962, 1.955, -3.038], [5.926, 9.839, -3.038], [2.766, 2.062, -3.038], [2.847, 5.996, -3.038], [5.844, 5.906, -3.038], [5.802, 4.873, -1.519], [2.89, 7.029, -1.519], [7.328, 10.013, -1.519], [1.364, 1.888, -1.519], [4.192, 3.996, -1.519], [4.5, 7.906, -1.519], [1.58, 3.888, -1.519], [7.111, 8.013, -1.519], [4.309, 0.045, -1.519], [4.382, 11.857, -1.519], [4.339, 10.824, 0.0], [4.352, 1.078, 0.0], [2.982, 4.062, 0.0], [5.709, 7.839, 0.0], [2.729, 9.947, 0.0], [5.962, 1.955, 0.0], [5.926, 9.839, 0.0], [2.766, 2.062, 0.0], [2.847, 5.996, 0.0], [5.844, 5.906, 0.0], [5.802, 4.873, 1.519], [2.89, 7.029, 1.519], [7.328, 10.013, 1.519], [1.364, 1.888, 1.519], [4.192, 3.996, 1.519], [4.5, 7.906, 1.519], [1.58, 3.888, 1.519], [7.111, 8.013, 1.519], [4.309, 0.045, 1.519], [4.382, 11.857, 1.519], [4.339, 10.824, 3.038], [4.352, 1.078, 3.038], [2.982, 4.062, 3.038], [5.709, 7.839, 3.038], [2.729, 9.947, 3.038], [5.962, 1.955, 3.038], [5.926, 9.839, 3.038], [2.766, 2.062, 3.038], [2.847, 5.996, 3.038], [5.844, 5.906, 3.038], [5.802, 4.873, 4.557], [2.89, 7.029, 4.557], [7.328, 10.013, 4.557], [1.364, 1.888, 4.557], [4.192, 3.996, 4.557], [4.5, 7.906, 4.557], [1.58, 3.888, 4.557], [7.111, 8.013, 4.557], [4.309, 0.045, 4.557], [4.382, 11.857, 4.557], [4.336, 10.812, 6.06], [4.353, 1.091, 6.036], [2.976, 4.118, 6.03], [5.701, 7.808, 6.065], [2.738, 9.908, 6.094], [5.954, 1.983, 6.077], [5.918, 9.818, 6.104], [2.778, 2.095, 6.098], [2.842, 6.032, 6.12], [5.832, 5.885, 6.122], [1.408, 1.883, 7.501], [7.297, 9.992, 7.544], [1.52, 3.932, 7.586], [4.34, 0.049, 7.562], [2.896, 7.056, 7.66], [4.395, 11.847, 7.604], [7.096, 7.981, 7.674], [5.743, 4.932, 7.697], [4.543, 7.85, 7.665], [4.133, 4.061, 7.656], [2.781, 4.193, 9.001], [4.472, 1.148, 9.004], [2.884, 2.135, 9.034], [5.914, 9.844, 9.079], [6.089, 2.016, 9.073], [2.706, 9.911, 9.106], [4.311, 10.779, 9.107], [5.734, 7.764, 9.191], [2.847, 6.065, 9.234], [5.835, 5.8, 9.355], [1.606, 1.855, 10.424], [7.227, 10.105, 10.461], [4.493, 0.15, 10.558], [4.264, 11.836, 10.631], [4.51, 8.094, 10.695], [1.767, 3.939, 10.696], [7.18, 8.03, 10.791], [3.01, 6.98, 10.894], [5.781, 4.8, 10.975], [4.745, 3.211, 11.178], [4.087, 5.556, 11.605], [4.604, 1.472, 11.851], [2.684, 1.86, 11.928], [6.069, 10.096, 11.938], [5.714, 8.163, 12.221], [3.105, 3.884, 12.237], [4.465, 11.128, 12.33], [6.217, 5.228, 12.9], [2.652, 6.832, 12.989], [2.869, 10.157, 13.008], [6.156, 1.828, 13.078], [4.069, 0.535, 13.375], [4.425, 5.974, 13.685], [6.684, 10.618, 13.884], [2.203, 1.293, 13.881], [6.179, 3.595, 13.944], [2.793, 8.45, 13.953], [1.601, 5.994, 14.518], [5.131, 1.196, 14.845], [3.914, 10.731, 14.856], [5.594, 8.287, 14.915], [3.289, 3.601, 14.918], [5.184, 4.749, 15.658], [3.497, 7.138, 15.684], [7.496, 9.479, 15.711], [1.202, 2.39, 15.735], [5.761, 11.858, 15.756], [3.576, 5.474, 15.975], [7.641, 7.784, 16.003], [1.288, 0.701, 16.05], [5.336, 3.076, 16.04], [5.87, 10.183, 16.068], [1.428, 4.267, 16.912], [5.498, 6.596, 16.936], [7.81, 11.351, 16.954], [3.205, 1.834, 16.955], [3.726, 8.979, 16.965], [6.64, 8.968, 17.854], [2.588, 6.597, 17.834], [6.072, 1.844, 17.85], [4.884, 11.354, 17.866], [4.321, 4.233, 17.825], [4.739, 7.825, 18.751], [6.488, 5.45, 18.731], [4.177, 0.686, 18.758], [2.992, 10.209, 18.765], [2.423, 3.068, 18.741], [4.619, 9.496, 19.124], [6.366, 7.118, 19.109], [4.056, 2.365, 19.108], [8.684, 11.881, 19.122], [2.306, 4.74, 19.093], [2.712, 8.348, 20.019], [4.461, 5.972, 20.001], [2.154, 1.204, 20.017], [6.778, 10.726, 20.031], [6.217, 3.589, 20.004], [5.624, 8.35, 20.919], [1.567, 5.979, 20.894], [5.046, 1.201, 20.923], [3.869, 10.722, 20.928], [3.311, 3.592, 20.9], [3.467, 7.132, 21.817], [5.221, 4.75, 21.792], [5.776, 11.87, 21.826], [7.527, 9.502, 21.836], [1.152, 2.348, 21.796], [5.894, 10.203, 22.2], [7.645, 7.828, 22.19], [5.334, 3.073, 22.147], [1.273, 0.677, 22.175], [3.59, 5.457, 22.161], [3.727, 8.986, 23.122], [5.472, 6.62, 23.079], [3.175, 1.812, 23.083], [7.786, 11.352, 23.137], [1.43, 4.212, 23.026]]}, "structure_relaxed_in_r2scan": {"lattice_angstrom": [[5.808, 0.0, 0.0], [2.884, 11.902, 0.0], [-0.72, 4.955, 37.956]], "species": ["Ti", "Ti", "Ti", "Ti", "Ti", "B", "B", "B", "B", "B", "B", "B", "B", "B", "B", "Ti", "Ti", "Ti", "Ti", "Ti", "Ti", "Ti", "Ti", "Ti", "O", "Ti", "O", "O", "O", "O", "O", "O", "O", "Ga", "O", "O", "Ga", "Ga", "O", "Ga", "O", "Ga", "O", "Ga", "O", "O", "O", "O", "Ga", "Ga", "Ga", "Ga", "Ga", "Ga", "O", "O", "O", "O", "O", "O", "Ga", "Ga", "Ga", "Ga", "O", "O", "O", "O", "O", "O", "Ga", "Ga", "Ga", "Ga", "O", "O", "O", "O", "O", "O", "Ga", "Ga", "Ga", "Ga", "O", "O", "O", "O", "O", "O", "Ga", "Ga", "Ga", "Ga", "O", "O", "O", "O", "O", "O", "Ga", "Ga", "Ga", "Ga", "O", "O", "O", "O", "O", "O", "Ga", "Ga", "Ga", "Ga", "O", "O", "O", "O", "O", "O", "Ga", "Ga", "Ga", "Ga", "O", "O", "O", "O", "O", "O", "Ga", "Ga", "Ga", "Ga", "O", "O", "O", "O", "O", "O", "Ga", "Ga", "O", "O", "Ga", "O", "O", "Ga", "O", "O", "Ga", "Ga", "O", "O", "O", "O", "Ga", "Ga", "O", "O", "Ga", "Ga", "O", "O", "O", "O", "O", "Ga", "Ga", "O", "O", "Ga", "O", "O", "Ga", "Ga", "Ga", "O", "O", "O", "O", "O", "Ti", "Ti", "Ti", "Ti", "Ti", "Ti", "Ti", "Ti", "Ti", "Ti", "B", "B", "B", "B", "B", "B", "B", "B", "B", "B", "Ti", "Ti", "Ti", "Ti", "Ti", "Ti", "Ti", "Ti", "Ti", "Ti", "B", "B", "B", "B", "B", "B", "B", "B", "B", "B", "Ti", "Ti", "Ti", "Ti", "Ti", "Ti", "Ti", "Ti", "Ti", "Ti", "B", "B", "B", "B", "B", "B", "B", "B", "B", "B", "Ti", "Ti", "Ti", "Ti", "Ti"], "cartesian_positions_angstrom": [[3.829, 8.758, -14.066], [7.931, 11.158, -14.05], [1.545, 4.052, -13.985], [5.597, 6.408, -13.977], [3.34, 1.652, -13.992], [1.448, 0.541, -13.21], [6.057, 9.999, -13.152], [5.435, 2.866, -13.064], [3.706, 5.277, -13.017], [1.969, 7.624, -13.008], [5.871, 11.646, -12.829], [5.361, 4.562, -12.707], [1.286, 2.186, -12.715], [3.604, 6.961, -12.678], [7.672, 9.335, -12.68], [3.976, 10.543, -12.121], [5.707, 8.137, -11.937], [3.349, 3.444, -11.882], [5.306, 0.889, -11.907], [1.721, 5.781, -11.6], [2.389, 0.961, -11.073], [6.087, 3.317, -10.887], [2.888, 8.253, -10.862], [4.624, 5.839, -10.885], [4.625, 9.368, -10.763], [6.671, 10.283, -10.771], [3.746, 11.837, -10.535], [1.955, 4.131, -10.472], [4.14, 0.293, -10.412], [4.351, 3.926, -10.24], [2.989, 6.534, -9.698], [2.569, 9.732, -9.19], [5.894, 5.795, -9.236], [5.979, 7.743, -9.219], [5.95, 2.239, -9.005], [2.782, 1.955, -9.002], [4.156, 10.66, -9.084], [2.982, 3.848, -8.924], [5.906, 10.105, -8.892], [4.486, 1.2, -8.866], [4.603, 7.865, -7.715], [2.969, 7.06, -7.793], [4.241, 11.827, -7.606], [5.82, 4.878, -7.664], [7.146, 7.954, -7.617], [1.621, 3.937, -7.534], [4.179, 4.069, -7.506], [4.386, 0.056, -7.472], [1.372, 1.846, -7.583], [7.278, 10.009, -7.57], [4.326, 10.81, -6.079], [4.358, 1.137, -6.006], [2.952, 4.144, -6.028], [5.708, 7.805, -6.105], [2.727, 9.9, -6.077], [5.968, 2.008, -6.053], [5.913, 9.816, -6.051], [2.756, 2.072, -6.06], [2.881, 6.076, -6.163], [5.861, 5.882, -6.094], [5.802, 4.873, -4.557], [2.89, 7.029, -4.557], [7.328, 10.013, -4.557], [1.364, 1.888, -4.557], [4.192, 3.996, -4.557], [4.5, 7.906, -4.557], [1.58, 3.888, -4.557], [7.111, 8.013, -4.557], [4.309, 0.045, -4.557], [4.382, 11.857, -4.557], [4.339, 10.824, -3.038], [4.352, 1.078, -3.038], [2.982, 4.062, -3.038], [5.709, 7.839, -3.038], [2.729, 9.947, -3.038], [5.962, 1.955, -3.038], [5.926, 9.839, -3.038], [2.766, 2.062, -3.038], [2.847, 5.996, -3.038], [5.844, 5.906, -3.038], [5.802, 4.873, -1.519], [2.89, 7.029, -1.519], [7.328, 10.013, -1.519], [1.364, 1.888, -1.519], [4.192, 3.996, -1.519], [4.5, 7.906, -1.519], [1.58, 3.888, -1.519], [7.111, 8.013, -1.519], [4.309, 0.045, -1.519], [4.382, 11.857, -1.519], [4.339, 10.824, 0.0], [4.352, 1.078, 0.0], [2.982, 4.062, 0.0], [5.709, 7.839, 0.0], [2.729, 9.947, 0.0], [5.962, 1.955, 0.0], [5.926, 9.839, 0.0], [2.766, 2.062, 0.0], [2.847, 5.996, 0.0], [5.844, 5.906, 0.0], [5.802, 4.873, 1.519], [2.89, 7.029, 1.519], [7.328, 10.013, 1.519], [1.364, 1.888, 1.519], [4.192, 3.996, 1.519], [4.5, 7.906, 1.519], [1.58, 3.888, 1.519], [7.111, 8.013, 1.519], [4.309, 0.045, 1.519], [4.382, 11.857, 1.519], [4.339, 10.824, 3.038], [4.352, 1.078, 3.038], [2.982, 4.062, 3.038], [5.709, 7.839, 3.038], [2.729, 9.947, 3.038], [5.962, 1.955, 3.038], [5.926, 9.839, 3.038], [2.766, 2.062, 3.038], [2.847, 5.996, 3.038], [5.844, 5.906, 3.038], [5.802, 4.873, 4.557], [2.89, 7.029, 4.557], [7.328, 10.013, 4.557], [1.364, 1.888, 4.557], [4.192, 3.996, 4.557], [4.5, 7.906, 4.557], [1.58, 3.888, 4.557], [7.111, 8.013, 4.557], [4.309, 0.045, 4.557], [4.382, 11.857, 4.557], [4.34, 10.81, 6.076], [4.361, 1.086, 6.052], [2.98, 4.118, 6.064], [5.709, 7.807, 6.104], [2.735, 9.923, 6.072], [5.966, 1.97, 6.057], [5.926, 9.821, 6.074], [2.781, 2.087, 6.061], [2.853, 6.034, 6.107], [5.83, 5.88, 6.113], [1.426, 1.874, 7.504], [7.304, 9.992, 7.561], [1.542, 3.939, 7.562], [4.345, 0.052, 7.558], [2.907, 7.049, 7.673], [4.402, 11.838, 7.597], [7.109, 7.983, 7.63], [5.757, 4.928, 7.709], [4.558, 7.838, 7.671], [4.142, 4.061, 7.65], [2.789, 4.178, 9.033], [4.473, 1.155, 9.02], [2.867, 2.114, 8.99], [5.933, 9.85, 9.053], [6.098, 1.997, 9.028], [2.715, 9.928, 9.084], [4.328, 10.782, 9.131], [5.748, 7.761, 9.248], [2.85, 6.049, 9.217], [5.829, 5.795, 9.345], [1.595, 1.848, 10.417], [7.249, 10.112, 10.475], [4.491, 0.161, 10.546], [4.261, 11.832, 10.631], [4.504, 8.088, 10.695], [1.733, 3.913, 10.66], [7.189, 8.022, 10.723], [3.009, 6.973, 10.909], [5.75, 4.768, 10.978], [4.708, 3.179, 11.046], [4.068, 5.535, 11.584], [4.573, 1.486, 11.867], [2.652, 1.847, 11.912], [6.062, 10.101, 11.898], [5.704, 8.207, 12.296], [3.086, 3.862, 12.308], [4.453, 11.103, 12.36], [6.194, 5.221, 12.881], [2.632, 6.818, 12.984], [2.774, 10.145, 12.964], [6.117, 1.847, 13.077], [4.04, 0.524, 13.36], [4.394, 5.951, 13.666], [6.712, 10.601, 13.888], [2.185, 1.32, 13.867], [6.155, 3.596, 13.932], [2.774, 8.443, 13.934], [1.579, 5.984, 14.531], [5.108, 1.204, 14.824], [3.908, 10.702, 14.856], [5.58, 8.302, 14.909], [3.29, 3.602, 14.915], [5.185, 4.764, 15.656], [3.48, 7.141, 15.684], [7.498, 9.484, 15.72], [1.189, 2.394, 15.726], [5.745, 11.869, 15.737], [3.562, 5.479, 15.969], [7.635, 7.789, 16.0], [1.262, 0.698, 16.028], [5.339, 3.087, 16.035], [5.876, 10.196, 16.062], [1.424, 4.265, 16.902], [5.486, 6.607, 16.92], [7.809, 11.362, 16.927], [3.173, 1.838, 16.945], [3.721, 8.974, 16.95], [6.634, 8.973, 17.851], [2.569, 6.598, 17.825], [6.055, 1.843, 17.838], [4.869, 11.357, 17.849], [4.306, 4.235, 17.813], [4.728, 7.826, 18.736], [6.476, 5.451, 18.722], [4.164, 0.684, 18.736], [2.978, 10.205, 18.748], [2.409, 3.069, 18.727], [4.615, 9.499, 19.106], [6.362, 7.121, 19.096], [4.054, 2.367, 19.09], [8.679, 11.881, 19.104], [2.304, 4.745, 19.085], [2.712, 8.352, 20.001], [4.462, 5.971, 19.983], [2.155, 1.204, 19.988], [6.775, 10.728, 20.008], [6.213, 3.591, 19.979], [5.623, 8.35, 20.906], [1.562, 5.979, 20.885], [5.043, 1.196, 20.904], [3.867, 10.722, 20.908], [3.3, 3.592, 20.885], [3.465, 7.134, 21.801], [5.217, 4.751, 21.772], [5.773, 11.875, 21.8], [7.522, 9.506, 21.812], [1.149, 2.35, 21.767], [5.88, 10.205, 22.174], [7.627, 7.828, 22.177], [5.325, 3.071, 22.122], [1.265, 0.679, 22.147], [3.577, 5.455, 22.144], [3.726, 8.984, 23.093], [5.467, 6.616, 23.052], [3.174, 1.813, 23.058], [7.774, 11.36, 23.101], [1.414, 4.216, 22.998]]}}, {"contact_face": "(001)", "contact_strains_percent": [-2.5, -4.7], "area_angstrom2": 69.1, "formula": "B45Ga53O89Ti47", "electron_barrier_eV": 0.02, "hole_barrier_eV": 4.16, "interface_energy_J_per_m2": -0.35, "depth_of_the_deepest_atom_whose_bonding_differs_from_the_bulks_angstrom": 4.6, "k_mesh": [6, 2, 1], "largest_force_eV_per_angstrom": 0.114, "relaxation_settled": true, "thickest_mixed_layer_angstrom": 0.7, "contact_atoms": 92, "contact_atoms_over_3.6_angstrom_from_the_semiconductors": 48, "structure_from_the_learned_potential": {"lattice_angstrom": [[5.808, 0.0, 0.0], [2.884, 11.902, 0.0], [-1.355, 3.998, 35.381]], "species": ["Ti", "Ti", "Ti", "Ti", "B", "B", "B", "B", "B", "B", "B", "B", "Ti", "Ti", "Ti", "Ti", "O", "B", "B", "Ti", "B", "Ti", "Ti", "Ti", "O", "O", "O", "Ga", "O", "O", "O", "Ga", "O", "Ga", "O", "O", "O", "Ga", "Ga", "O", "O", "Ga", "O", "Ga", "Ga", "O", "O", "O", "Ga", "Ga", "Ga", "Ga", "Ga", "O", "O", "O", "O", "O", "O", "Ga", "Ga", "Ga", "Ga", "O", "O", "O", "O", "O", "O", "Ga", "Ga", "Ga", "Ga", "O", "O", "O", "O", "O", "O", "Ga", "Ga", "Ga", "Ga", "O", "O", "O", "O", "O", "O", "Ga", "Ga", "Ga", "Ga", "O", "O", "O", "O", "O", "O", "Ga", "Ga", "Ga", "Ga", "O", "O", "O", "O", "O", "O", "Ga", "Ga", "Ga", "Ga", "O", "O", "O", "O", "O", "O", "Ga", "Ga", "Ga", "Ga", "O", "O", "O", "O", "O", "O", "Ga", "Ga", "Ga", "Ga", "O", "O", "O", "O", "O", "O", "O", "Ga", "O", "O", "O", "Ga", "O", "O", "Ga", "Ga", "Ga", "Ga", "Ga", "O", "Ga", "O", "O", "O", "O", "O", "O", "O", "O", "Ti", "O", "O", "Ti", "Ti", "B", "O", "Ti", "B", "Ti", "Ti", "Ti", "B", "B", "B", "B", "B", "B", "B", "B", "Ti", "Ti", "Ti", "Ti", "Ti", "Ti", "Ti", "Ti", "B", "B", "B", "B", "B", "B", "B", "B", "Ti", "Ti", "Ti", "Ti", "Ti", "Ti", "Ti", "Ti", "B", "B", "B", "B", "B", "B", "B", "B", "Ti", "Ti", "Ti", "Ti", "Ti", "Ti", "Ti", "Ti", "B", "B", "B", "B", "B", "B", "B", "B", "Ti", "Ti", "Ti", "Ti"], "cartesian_positions_angstrom": [[4.201, 7.97, -13.988], [7.122, 7.947, -13.967], [4.239, 2.0, -13.842], [1.322, 1.983, -13.813], [5.658, 9.685, -13.759], [2.772, 3.758, -13.785], [2.748, 9.681, -13.727], [5.683, 3.754, -13.753], [4.226, 4.149, -13.033], [1.322, 4.141, -12.999], [4.199, 9.995, -12.921], [7.106, 9.986, -12.891], [2.82, 5.929, -12.8], [5.636, 5.92, -12.787], [5.67, 11.693, -12.486], [8.576, 11.682, -12.464], [4.209, 7.265, -12.022], [7.122, 7.253, -11.786], [4.256, 1.35, -11.718], [5.587, 8.738, -11.666], [1.35, 1.326, -11.596], [2.739, 8.836, -11.461], [2.818, 3.121, -11.487], [5.714, 3.119, -11.201], [1.368, 0.075, -10.91], [4.228, 0.186, -10.878], [4.212, 3.977, -10.349], [1.424, 5.907, -10.3], [1.497, 4.049, -10.235], [5.42, 9.422, -9.812], [2.634, 9.794, -9.467], [4.168, 10.816, -9.408], [5.843, 2.001, -9.241], [4.3, 1.082, -9.17], [5.807, 6.076, -9.066], [2.844, 5.991, -9.073], [2.779, 2.067, -9.052], [3.031, 4.022, -8.863], [5.624, 7.878, -8.792], [4.347, 11.725, -7.826], [7.179, 11.84, -7.712], [1.304, 1.852, -7.777], [7.136, 8.14, -7.671], [5.823, 4.886, -7.596], [2.86, 7.01, -7.584], [4.391, 8.029, -7.461], [1.564, 3.876, -7.51], [4.245, 4.008, -7.449], [7.579, 10.017, -7.63], [4.416, 10.889, -6.127], [4.349, 1.031, -6.114], [2.958, 4.024, -6.004], [5.704, 7.881, -5.966], [2.813, 9.963, -6.089], [6.002, 1.816, -6.186], [5.976, 9.855, -6.128], [2.771, 2.003, -6.117], [2.816, 6.001, -6.076], [5.86, 5.961, -6.088], [5.802, 4.873, -4.557], [2.89, 7.029, -4.557], [7.328, 10.013, -4.557], [1.364, 1.888, -4.557], [4.192, 3.996, -4.557], [4.5, 7.906, -4.557], [1.58, 3.888, -4.557], [7.111, 8.013, -4.557], [4.309, 0.045, -4.557], [4.382, 11.857, -4.557], [4.339, 10.824, -3.038], [4.352, 1.078, -3.038], [2.982, 4.062, -3.038], [5.709, 7.839, -3.038], [2.729, 9.947, -3.038], [5.962, 1.955, -3.038], [5.926, 9.839, -3.038], [2.766, 2.062, -3.038], [2.847, 5.996, -3.038], [5.844, 5.906, -3.038], [5.802, 4.873, -1.519], [2.89, 7.029, -1.519], [7.328, 10.013, -1.519], [1.364, 1.888, -1.519], [4.192, 3.996, -1.519], [4.5, 7.906, -1.519], [1.58, 3.888, -1.519], [7.111, 8.013, -1.519], [4.309, 0.045, -1.519], [4.382, 11.857, -1.519], [4.339, 10.824, 0.0], [4.352, 1.078, 0.0], [2.982, 4.062, 0.0], [5.709, 7.839, 0.0], [2.729, 9.947, 0.0], [5.962, 1.955, 0.0], [5.926, 9.839, 0.0], [2.766, 2.062, 0.0], [2.847, 5.996, 0.0], [5.844, 5.906, 0.0], [5.802, 4.873, 1.519], [2.89, 7.029, 1.519], [7.328, 10.013, 1.519], [1.364, 1.888, 1.519], [4.192, 3.996, 1.519], [4.5, 7.906, 1.519], [1.58, 3.888, 1.519], [7.111, 8.013, 1.519], [4.309, 0.045, 1.519], [4.382, 11.857, 1.519], [4.339, 10.824, 3.038], [4.352, 1.078, 3.038], [2.982, 4.062, 3.038], [5.709, 7.839, 3.038], [2.729, 9.947, 3.038], [5.962, 1.955, 3.038], [5.926, 9.839, 3.038], [2.766, 2.062, 3.038], [2.847, 5.996, 3.038], [5.844, 5.906, 3.038], [5.802, 4.873, 4.557], [2.89, 7.029, 4.557], [7.328, 10.013, 4.557], [1.364, 1.888, 4.557], [4.192, 3.996, 4.557], [4.5, 7.906, 4.557], [1.58, 3.888, 4.557], [7.111, 8.013, 4.557], [4.309, 0.045, 4.557], [4.382, 11.857, 4.557], [4.343, 10.836, 6.051], [4.335, 1.068, 6.094], [2.972, 4.065, 5.965], [5.709, 7.817, 6.029], [2.742, 9.942, 6.077], [5.975, 1.895, 6.145], [5.919, 9.829, 6.126], [2.755, 2.068, 6.145], [2.836, 5.999, 6.122], [5.868, 5.905, 6.109], [4.267, 3.996, 7.405], [7.349, 9.969, 7.559], [7.109, 7.985, 7.59], [4.459, 7.916, 7.578], [1.502, 3.864, 7.642], [1.306, 1.866, 7.716], [4.412, 11.834, 7.627], [4.298, 0.004, 7.65], [2.872, 7.0, 7.697], [5.798, 4.975, 7.71], [3.021, 4.174, 8.72], [4.45, 10.636, 8.983], [5.685, 7.778, 8.991], [2.827, 9.795, 9.043], [4.314, 1.02, 9.175], [5.995, 9.652, 9.212], [2.839, 5.947, 9.226], [2.789, 2.141, 9.219], [5.893, 1.951, 9.284], [5.848, 5.963, 9.265], [4.343, 3.945, 10.074], [4.409, 11.621, 10.574], [7.211, 11.673, 10.604], [7.675, 9.741, 10.741], [7.213, 7.732, 10.77], [4.434, 7.549, 10.783], [5.848, 3.016, 11.06], [2.871, 2.98, 11.188], [4.333, 4.617, 11.306], [1.449, 4.577, 11.323], [2.889, 6.28, 11.344], [4.19, 10.557, 11.446], [5.838, 6.173, 11.449], [5.719, 0.237, 12.097], [2.91, 0.138, 12.122], [4.358, 7.913, 12.196], [7.206, 7.936, 12.258], [4.335, 1.915, 12.496], [1.428, 1.892, 12.502], [2.878, 8.092, 13.049], [5.768, 8.074, 13.142], [5.792, 2.253, 13.327], [2.876, 2.235, 13.341], [1.435, 4.035, 13.361], [4.335, 4.019, 13.398], [4.293, 9.868, 13.392], [7.204, 9.886, 13.466], [4.33, 0.926, 14.558], [1.421, 0.933, 14.565], [7.239, 6.805, 14.343], [4.322, 6.799, 14.363], [2.857, 11.076, 14.712], [5.75, 11.077, 14.701], [2.875, 5.11, 14.775], [5.786, 5.115, 14.766], [7.21, 10.707, 15.598], [4.307, 10.705, 15.586], [1.425, 4.777, 15.596], [4.33, 4.778, 15.603], [2.864, 8.902, 15.614], [5.766, 8.904, 15.619], [2.879, 3.025, 15.717], [5.782, 3.028, 15.717], [5.782, 0.056, 16.869], [2.878, 0.056, 16.866], [2.873, 5.996, 16.866], [5.78, 5.996, 16.863], [4.33, 1.811, 16.998], [1.425, 1.811, 16.994], [7.224, 7.735, 16.968], [4.32, 7.734, 16.961], [2.867, 8.1, 17.844], [5.771, 8.1, 17.845], [2.876, 2.17, 17.893], [5.781, 2.171, 17.893], [7.218, 9.847, 17.963], [4.315, 9.846, 17.965], [1.423, 3.913, 18.048], [4.328, 3.914, 18.048], [4.33, 0.953, 19.169], [1.424, 0.953, 19.17], [7.226, 6.877, 19.169], [4.325, 6.877, 19.163], [2.86, 11.089, 19.247], [5.763, 11.087, 19.246], [2.873, 5.135, 19.346], [5.779, 5.137, 19.354], [7.217, 10.722, 20.154], [4.312, 10.722, 20.157], [1.423, 4.788, 20.234], [4.326, 4.79, 20.227], [2.868, 8.986, 20.265], [5.769, 8.985, 20.281], [2.875, 3.037, 20.38], [5.776, 3.041, 20.38]]}, "structure_relaxed_in_r2scan": {"lattice_angstrom": [[5.808, 0.0, 0.0], [2.884, 11.902, 0.0], [-1.361, 3.999, 35.402]], "species": ["Ti", "Ti", "Ti", "Ti", "B", "B", "B", "B", "B", "B", "B", "B", "Ti", "Ti", "Ti", "Ti", "O", "B", "B", "Ti", "B", "Ti", "Ti", "Ti", "O", "O", "O", "Ga", "O", "O", "O", "Ga", "O", "Ga", "O", "O", "O", "Ga", "Ga", "O", "O", "Ga", "O", "Ga", "Ga", "O", "O", "O", "Ga", "Ga", "Ga", "Ga", "Ga", "O", "O", "O", "O", "O", "O", "Ga", "Ga", "Ga", "Ga", "O", "O", "O", "O", "O", "O", "Ga", "Ga", "Ga", "Ga", "O", "O", "O", "O", "O", "O", "Ga", "Ga", "Ga", "Ga", "O", "O", "O", "O", "O", "O", "Ga", "Ga", "Ga", "Ga", "O", "O", "O", "O", "O", "O", "Ga", "Ga", "Ga", "Ga", "O", "O", "O", "O", "O", "O", "Ga", "Ga", "Ga", "Ga", "O", "O", "O", "O", "O", "O", "Ga", "Ga", "Ga", "Ga", "O", "O", "O", "O", "O", "O", "Ga", "Ga", "Ga", "Ga", "O", "O", "O", "O", "O", "O", "O", "Ga", "O", "O", "O", "Ga", "O", "O", "Ga", "Ga", "Ga", "Ga", "Ga", "O", "Ga", "O", "O", "O", "O", "O", "O", "O", "O", "Ti", "O", "O", "Ti", "Ti", "B", "O", "Ti", "B", "Ti", "Ti", "Ti", "B", "B", "B", "B", "B", "B", "B", "B", "Ti", "Ti", "Ti", "Ti", "Ti", "Ti", "Ti", "Ti", "B", "B", "B", "B", "B", "B", "B", "B", "Ti", "Ti", "Ti", "Ti", "Ti", "Ti", "Ti", "Ti", "B", "B", "B", "B", "B", "B", "B", "B", "Ti", "Ti", "Ti", "Ti", "Ti", "Ti", "Ti", "Ti", "B", "B", "B", "B", "B", "B", "B", "B", "Ti", "Ti", "Ti", "Ti"], "cartesian_positions_angstrom": [[4.201, 7.973, -14.015], [7.117, 7.944, -13.992], [4.229, 2.025, -13.894], [1.323, 1.997, -13.839], [5.659, 9.681, -13.809], [2.766, 3.776, -13.819], [2.747, 9.673, -13.782], [5.682, 3.77, -13.786], [4.223, 4.17, -13.047], [1.318, 4.165, -13.008], [4.2, 10.003, -12.966], [7.106, 9.984, -12.928], [2.818, 5.949, -12.801], [5.618, 5.941, -12.782], [5.667, 11.698, -12.553], [8.57, 11.672, -12.549], [4.206, 7.279, -12.047], [7.113, 7.252, -11.791], [4.291, 1.392, -11.778], [5.601, 8.774, -11.674], [1.3, 1.345, -11.599], [2.745, 8.837, -11.526], [2.811, 3.168, -11.54], [5.714, 3.198, -11.32], [1.365, 0.096, -10.936], [4.215, 0.272, -10.923], [4.2, 3.944, -10.349], [1.418, 5.911, -10.306], [1.506, 4.046, -10.244], [5.424, 9.463, -9.808], [2.662, 9.826, -9.436], [4.185, 10.864, -9.415], [5.836, 1.972, -9.167], [4.295, 1.072, -9.165], [5.816, 6.075, -9.04], [2.834, 5.972, -9.057], [2.782, 2.052, -8.969], [3.028, 3.998, -8.891], [5.646, 7.888, -8.841], [4.344, 11.719, -7.794], [7.16, 11.818, -7.69], [1.281, 1.851, -7.772], [7.135, 8.153, -7.65], [5.82, 4.889, -7.601], [2.866, 7.008, -7.595], [4.412, 8.016, -7.477], [1.559, 3.876, -7.485], [4.235, 4.022, -7.443], [7.65, 10.015, -7.669], [4.422, 10.874, -6.127], [4.344, 1.021, -6.129], [2.956, 4.021, -6.027], [5.701, 7.886, -5.993], [2.81, 9.967, -6.071], [5.999, 1.81, -6.147], [5.965, 9.846, -6.06], [2.779, 2.009, -6.054], [2.819, 6.009, -6.067], [5.856, 5.959, -6.072], [5.802, 4.873, -4.557], [2.89, 7.029, -4.557], [7.328, 10.013, -4.557], [1.364, 1.888, -4.557], [4.192, 3.996, -4.557], [4.5, 7.906, -4.557], [1.58, 3.888, -4.557], [7.111, 8.013, -4.557], [4.309, 0.045, -4.557], [4.382, 11.857, -4.557], [4.339, 10.824, -3.038], [4.352, 1.078, -3.038], [2.982, 4.062, -3.038], [5.709, 7.839, -3.038], [2.729, 9.947, -3.038], [5.962, 1.955, -3.038], [5.926, 9.839, -3.038], [2.766, 2.062, -3.038], [2.847, 5.996, -3.038], [5.844, 5.906, -3.038], [5.802, 4.873, -1.519], [2.89, 7.029, -1.519], [7.328, 10.013, -1.519], [1.364, 1.888, -1.519], [4.192, 3.996, -1.519], [4.5, 7.906, -1.519], [1.58, 3.888, -1.519], [7.111, 8.013, -1.519], [4.309, 0.045, -1.519], [4.382, 11.857, -1.519], [4.339, 10.824, 0.0], [4.352, 1.078, 0.0], [2.982, 4.062, 0.0], [5.709, 7.839, 0.0], [2.729, 9.947, 0.0], [5.962, 1.955, 0.0], [5.926, 9.839, 0.0], [2.766, 2.062, 0.0], [2.847, 5.996, 0.0], [5.844, 5.906, 0.0], [5.802, 4.873, 1.519], [2.89, 7.029, 1.519], [7.328, 10.013, 1.519], [1.364, 1.888, 1.519], [4.192, 3.996, 1.519], [4.5, 7.906, 1.519], [1.58, 3.888, 1.519], [7.111, 8.013, 1.519], [4.309, 0.045, 1.519], [4.382, 11.857, 1.519], [4.339, 10.824, 3.038], [4.352, 1.078, 3.038], [2.982, 4.062, 3.038], [5.709, 7.839, 3.038], [2.729, 9.947, 3.038], [5.962, 1.955, 3.038], [5.926, 9.839, 3.038], [2.766, 2.062, 3.038], [2.847, 5.996, 3.038], [5.844, 5.906, 3.038], [5.802, 4.873, 4.557], [2.89, 7.029, 4.557], [7.328, 10.013, 4.557], [1.364, 1.888, 4.557], [4.192, 3.996, 4.557], [4.5, 7.906, 4.557], [1.58, 3.888, 4.557], [7.111, 8.013, 4.557], [4.309, 0.045, 4.557], [4.382, 11.857, 4.557], [4.346, 10.84, 6.062], [4.342, 1.066, 6.108], [2.97, 4.06, 5.98], [5.71, 7.82, 6.061], [2.74, 9.954, 6.061], [5.987, 1.883, 6.128], [5.923, 9.829, 6.098], [2.767, 2.063, 6.087], [2.849, 6.0, 6.103], [5.873, 5.908, 6.088], [4.298, 3.996, 7.373], [7.368, 9.958, 7.585], [7.118, 7.97, 7.57], [4.479, 7.884, 7.59], [1.54, 3.874, 7.578], [1.294, 1.869, 7.742], [4.421, 11.843, 7.612], [4.309, 0.0, 7.638], [2.88, 6.979, 7.71], [5.827, 4.978, 7.7], [3.062, 4.141, 8.71], [4.452, 10.637, 8.975], [5.701, 7.768, 9.044], [2.846, 9.791, 9.015], [4.315, 1.023, 9.178], [6.009, 9.654, 9.17], [2.833, 5.91, 9.205], [2.783, 2.152, 9.158], [5.883, 1.974, 9.244], [5.846, 5.95, 9.249], [4.317, 3.9, 10.089], [4.415, 11.622, 10.553], [7.214, 11.668, 10.589], [7.657, 9.736, 10.755], [7.183, 7.731, 10.781], [4.433, 7.507, 10.83], [5.842, 3.061, 11.091], [2.83, 3.03, 11.199], [4.318, 4.614, 11.329], [1.439, 4.564, 11.316], [2.878, 6.23, 11.392], [4.18, 10.576, 11.431], [5.818, 6.118, 11.483], [5.688, 0.245, 12.117], [2.909, 0.172, 12.126], [4.354, 7.879, 12.224], [7.189, 7.884, 12.275], [4.319, 1.937, 12.484], [1.409, 1.889, 12.49], [2.862, 8.111, 13.069], [5.764, 8.093, 13.182], [5.773, 2.265, 13.337], [2.858, 2.248, 13.347], [1.421, 4.039, 13.375], [4.32, 4.027, 13.411], [4.29, 9.872, 13.364], [7.191, 9.874, 13.453], [4.32, 0.937, 14.541], [1.409, 0.945, 14.545], [7.23, 6.831, 14.392], [4.316, 6.822, 14.383], [2.844, 11.09, 14.683], [5.745, 11.09, 14.675], [2.864, 5.12, 14.788], [5.777, 5.125, 14.782], [7.202, 10.729, 15.576], [4.299, 10.727, 15.557], [1.415, 4.789, 15.605], [4.32, 4.793, 15.604], [2.855, 8.927, 15.6], [5.757, 8.927, 15.613], [2.864, 3.032, 15.712], [5.772, 3.034, 15.714], [5.772, 0.061, 16.861], [2.866, 0.06, 16.86], [2.864, 6.01, 16.877], [5.766, 6.008, 16.878], [4.32, 1.816, 16.991], [1.414, 1.817, 16.988], [7.215, 7.746, 16.947], [4.311, 7.747, 16.945], [2.858, 8.115, 17.833], [5.762, 8.113, 17.834], [2.867, 2.178, 17.889], [5.771, 2.177, 17.89], [7.208, 9.859, 17.944], [4.307, 9.861, 17.946], [1.414, 3.925, 18.024], [4.317, 3.92, 18.031], [4.317, 0.961, 19.159], [1.42, 0.955, 19.157], [7.215, 6.898, 19.161], [4.319, 6.898, 19.161], [2.851, 11.094, 19.233], [5.756, 11.09, 19.24], [2.864, 5.142, 19.34], [5.77, 5.144, 19.349], [7.21, 10.727, 20.14], [4.301, 10.73, 20.141], [1.413, 4.798, 20.228], [4.319, 4.798, 20.226], [2.862, 8.99, 20.253], [5.754, 8.991, 20.273], [2.867, 3.04, 20.356], [5.766, 3.045, 20.355]]}}], "notes_on_the_results": {"known_limit": "This design's search didn't favour stoichiometric faces.", "notes": ["in cells 1 and 2 one or more of the contact's atoms have at least four O neighbours, as in their oxide, which the mixed layer's thickness can miss; the barrier is that of this reacted interface", "in cells 1 and 2 the two interfaces together hold much more O than the semiconductor's formula gives, as the search could add and remove atoms; a real contact with less O to draw on could have another barrier", "the chemical potentials given are in the middle of the range that the two crystals allow; the search could add or remove atoms at those, as if from a reservoir, and the interface energy includes what that gained; had the two crystals been their only source, with pure elements left over, the same cells would give about 1.6 J/m², or less if those elements reacted in turn", "at electron barriers under 0.31 eV the Fermi level is inside r²SCAN's own conduction band, whose electrons may hold the barrier up", "the valence edge is the highest level on the k-mesh, without spin–orbit coupling, so the gap and the hole barrier may be a little over this method's converged values"]}, "run_times": ["structure search with the learned potential PET-MAD, 3 runs (234 to 247 atoms): 1,038 to 1,259 s each on 16 vCPUs (AMD EPYC, Intel Xeon).", "r²SCAN relaxation, 2 runs (234 to 247 atoms): 296 to 333 s each on 16 vCPUs (AMD EPYC).", "r²SCAN single point (247 atoms): 1,719 s on 16 vCPUs (AMD EPYC).", "r²SCAN single point (234 atoms): 255 s on 16 vCPUs (AMD EPYC)."]}